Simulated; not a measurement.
{"formula": "Gd3Pt4", "space_group": "R-3", "property": "electric field gradients and quadrupole couplings", "method": {"name": "r²SCAN", "program": "dft", "known_error": "These runs use the DFT code's usual PAW data, as the ground state did."}, "notes": ["The gradients are for atoms at rest. Vzz is the tensor's principal value of largest size. A coupling is the size of eQVzz/h, for the isotope's tabulated quadrupole moment Q (Stone, IAEA, INDC(NDS)-0833, 2021). A site's number counts its element's sites in the structure's order.", "Spin–orbit coupling is left out, which can move the gradients at and beside Gd and Pt. In our tests it moved some heavy elements' by next to nothing, and Bi's in Bi₂Se₃ by over half.", "The gradient at Gd is less sure than the known error says: in our tests on three metals, Gd's was 0.4 to 1.6 times the measured one.", "The gradients are those of the magnetic state, whose order, uneven filling of the orbitals or slight distortion can give a site a gradient or an asymmetry that the structure's symmetry forbids. Where it makes a site's atoms differ, the largest is given. An NQR line leaves out the hyperfine field of that order, which would split it.", "The remaining notes are on the crystal's structure and ground state.", "r²SCAN can choose the wrong magnetic order in a metal."], "caution": "Some of these results are doubtful; see the notes after them.", "values": {"sites": {"Gd": {"Vzz_1e21_V_per_m2": -5.84, "asymmetry": 0.55, "isotope": "155Gd", "quadrupole_coupling_size_MHz": 179, "highest_NQR_line_MHz": 94.1}, "Pt1": {"Vzz_1e21_V_per_m2": -38.5, "asymmetry": 0.0, "Vzz_axis": "along c (towards a neighbouring Pt)"}, "Pt2": {"Vzz_1e21_V_per_m2": -35.9, "asymmetry": 0.0, "Vzz_axis": "along c (towards a neighbouring Pt)"}, "Pt3": {"Vzz_1e21_V_per_m2": 15.5, "asymmetry": 0.68, "Vzz_axis": "towards a neighbouring Gd"}}}, "structure": {"cell": {"a": 13.338, "c": 5.723}, "sites": [["Gd", "18f", 0.0424, 0.2094, 0.239], ["Pt", "3a", 0, 0, 0], ["Pt", "3b", 0, 0, 0.5], ["Pt", "18f", 0.0548, 0.2747, 0.7212]], "relaxed_in": "r²SCAN", "starting_structure": "a calculated one from the Open Quantum Materials Database"}, "ground_state": {"method": "r²SCAN", "program": "dft", "energy_above_hull_meV_per_atom": 6, "magnetic_order": "ferromagnetic", "kind_of_order_is_decided_in_this_method": false}, "notes_on_the_results": {"notes": ["By Löwdin's projections in the DFT code, Pt1's d orbitals hold 9.02 electrons, and dxy + dx²−y² − (dxz + dyz)/2 − dz² is +0.06, with z along the axis of Vzz; Pt2's d orbitals hold 9.06 electrons, and dxy + dx²−y² − (dxz + dyz)/2 − dz² is +0.09, with z along the axis of Vzz; Pt3's d orbitals hold 9.08 electrons, and dxy + dx²−y² − (dxz + dyz)/2 − dz² is 0.00, with z along the axis of Vzz. These counts move charge from anions to cations, so they compare only between sites with like neighbours, and to about 0.03 electron. A positive imbalance makes Vzz more positive, but uneven p orbitals, which aren't counted, often outweigh it.", "The gradient at Pt1, Pt2 and Pt3 is what is left of large parts that cancel.", "At Gd, a coarser mesh of k-points may change the gradient by up to a quarter, or by 0.04 × 10²¹ V/m² where it is small.", "We haven't compared a gradient at Pt1, Pt2 and Pt3 with measurement, so the known error doesn't cover it.", "The remaining notes are on the crystal's structure and ground state.", "The magnetic order is undecided, since the lowest states are too close to rank with confidence."]}, "run_times": {"this_property": ["r²SCAN single point with electric field gradients (14 atoms, 864 k-points, spin-polarised): 4.8 min on 16 vCPUs (Intel Xeon).", "r²SCAN single point with electric field gradients on a coarser k-mesh as a check (14 atoms, 320 k-points, spin-polarised): 99 s on 16 vCPUs (Intel Xeon).", "r²SCAN single point (14 atoms, 320 k-points, spin-polarised): 97 s on 16 vCPUs (AMD EPYC).", "Together these used 2.2 vCPU-hours."]}}